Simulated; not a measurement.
{"formula": "K3NpO4(OH)2·2H2O", "space_group": "P2_1/c", "property": "Mössbauer parameters", "of": {"nucleus": "237Np"}, "method": {"name": "r²SCAN", "program": "dft", "known_error": "In our tests its isomer shifts missed 6 measured ones by 6 mm/s on average, of a range of 92."}, "notes": ["The parameters are for atoms at rest. They are calculated with harder PAW data than usual. Velocities are for the γ ray of 59.54 keV. The coupling is eQVzz, for the ground level's tabulated quadrupole moment Q of +3886 mb (Stone, IAEA, INDC(NDS)-0833, 2021).", "The isomer shift is against NpAl₂, from the density at the nucleus by a straight line that is fitted to the measured shifts of 6 sites. So few sites, of which only one is in a metal, make the known error itself unsure. The one of Np(VI) was missed by 16 mm/s when it was left out of the fit. We haven't compared this nucleus's calculated couplings with measured ones.", "Spin–orbit coupling is left out, which can move the gradients at and beside Np. In our tests it moved some heavy elements' by next to nothing, and Bi's in Bi₂Se₃ by over half.", "The remaining notes are on the crystal's structure and ground state.", "Where empty 5f levels set the gap, that in r²SCAN can be far narrower than a hybrid functional's, and we haven't tested it against measurement.", "With spin–orbit coupling a gap in r²SCAN is usually too narrow, so it needn't be nearer the real one than the gap without."], "structure": {"cell": {"a": 7.8, "b": 8.35, "c": 7.712, "beta": 119.4}, "sites": [["K", "2a", 0, 0, 0], ["K", "4e", 0.4133, 0.1943, 0.4595], ["Np", "2c", 0, 0, 0.5], ["O", "4e", 0.1347, 0.1954, 0.5793], ["O", "4e", 0.1714, 0.5657, 0.903], ["O", "4e", 0.224, 0.6048, 0.3206], ["O", "4e", 0.4467, 0.5025, 0.6879], ["H", "4e", 0.1916, 0.7155, 0.3328], ["H", "4e", 0.3634, 0.5406, 0.5479], ["H", "4e", 0.4306, 0.5378, 0.3032]], "relaxed_in": "r²SCAN", "starting_structure": "a calculated one from the Materials Project"}, "values": {"sites": {"Np": {"isomer_shift_mm_per_s": -77, "quadrupole_coupling_mm_per_s": -126.7, "Vzz_1e21_V_per_m2": -64.8, "asymmetry": 0.61, "Vzz_axis": "at 89° to its shortest bond (to O)"}}}, "ground_state": {"method": "r²SCAN", "program": "dft", "energy_above_hull_meV_per_atom": 0, "magnetic_order": "none"}, "run_times": {"this_property": ["r²SCAN single point with electric field gradients (36 atoms, 90 k-points, 800 eV cutoff): 51 s on 16 vCPUs (AMD EPYC)."]}}